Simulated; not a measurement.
{"formula": "Na2SrGdF8", "space_group": "I-4m2", "property": "orbital make-up of the electronic states", "method": {"name": "r²SCAN, with Löwdin's projections of the states", "program": "our DFT code", "known_error": "In our tests on 61 crystals, our DFT code and VASP agreed within 0.05 eV on a centre and 1 point on a share nine times in ten, but another choice of orbitals often changes a share by 10 to 60% of itself, and typically moves a centre by 0.1 eV, or by 0.3 for an early metal's d and 0.7 for a metal's p."}, "notes": ["Our DFT code projects the states on free atoms' orbitals, made orthogonal by Löwdin's method, and our own script averages over energy, so counts and shares are approximate.", "A shell's centre is the mean energy of the middle 80% of its filled states, over all its element's atoms, and its marks are the means around their 10% and 90% points. Its count includes its share of the bonds, so a formally empty shell has one too.", "What a shell has below the lowest energy that is counted, as in the 2s bands of N, O and F, is left out, so its count can be short.", "r²SCAN puts Gd's filled 4f states about 3 eV too high, and its empty ones too low.", "Energies are from the Fermi level, and states are counted down to −12 eV. A shell may have gaps between its marks, so its centre is a mean and needn't be a level. Weight in a distant band can pull a mark far out, and the centre too.", "Densities of states are of both spins, and are converged to about 5%, except beside narrow peaks and in dips. Those at the Fermi level are averaged over about 0.1 eV, so beside a steep edge they take in its tail.", "The rest of the states lies in shells that aren't named, such as most elements' outer s, or in no orbital, as between the atoms. Most metals' empty p shells aren't projected on, so their neighbours' counts and shares take in part of that weight.", "The empty d shell of Sr is projected on for the shares, and not for the counts.", "The d shells of Sr and Gd are wide enough to take in part of the neighbours' states, so their weight in the filled states and at the Fermi level can be too high.", "These states are calculated without spin–orbit coupling, which would split Gd 4f.", "The remaining notes are on the crystal's structure and ground state.", "Without a U, r²SCAN can turn an insulating oxide or halide with moments into a metal.", "r²SCAN can choose the wrong magnetic order in a metal."], "caution": "The crystal's structure or ground state is in some doubt; see the notes after the results.", "structure": {"cell": {"a": 5.504, "c": 11.239}, "sites": [["Na", "2a", 0, 0, 0], ["Na", "2c", 0, 0.5, 0.25], ["Sr", "2b", 0, 0, 0.5], ["Gd", "2d", 0, 0.5, 0.75], ["F", "16j", 0.2365, 0.2584, 0.8684]], "relaxed_in": "r²SCAN", "starting_structure": "a calculated one from the Alexandria database"}, "values": {"filled_shells": {"Gd 5d": {"electrons_per_atom": 1.0, "centre_eV": -2.08, "lower_mark_eV": -2.4, "upper_mark_eV": -1.6}, "Gd 4f": {"electrons_per_atom": 6.9, "centre_eV": -1.63, "lower_mark_eV": -2.0, "upper_mark_eV": -0.7}, "F 2p": {"electrons_per_atom": 5.6, "centre_eV": -1.21, "lower_mark_eV": -2.2, "upper_mark_eV": -0.3}}, "states_at_the_fermi_level_per_eV_per_atom": 0.63, "mean_states_per_eV_per_atom_in_ranges_from_the_fermi_level": {"−1.5 to 0 eV": 1.71, "−0.3 to 0 eV": 1.4, "0 to 0.3 eV": 0.29, "0 to 1.5 eV": 0.057}, "shares_at_the_fermi_level_percent": {"F 2p": 90, "Gd 4f": 9, "the rest": 1}, "states_at_the_fermi_level_per_eV_per_atom_of_its_element": {"Sr 4d": 0.016, "Gd 5d": 0.007, "Gd 4f": 0.67, "F 2p": 0.85}}, "ground_state": {"method": "r²SCAN", "program": "our DFT code", "energy_above_hull_meV_per_atom": 67, "magnetic_order": "ferromagnetic", "kind_of_order_is_decided_in_this_method": false}, "notes_on_the_results": {"notes": ["Within 1.5 eV of the Fermi level the density of states, per eV and atom and averaged over about 0.1 eV, is highest (2.29) at −0.55 eV. It stays above half of that from −2.38 to −0.08 eV, which reaches beyond those 1.5 eV. Within 1.5 eV of the Fermi level it is lowest (0.000) at the upper end of that range.", "The remaining notes are on the crystal's structure and ground state.", "The magnetic order is undecided, since the lowest states are too close to rank with confidence.", "The ground state's Fermi level lies about 0.3 eV below a gap of about 5.3 eV, with 1 hole between them for every 12 atoms."]}, "run_times": {"this_property": ["Our DFT code, r²SCAN single point with density of states, 2 runs (12 atoms, 7×7×7 k-mesh, 13×13×13 k-mesh for the density of states, spin-polarised): 88 s to 2.0 min each on 16 vCPUs (Intel Xeon).", "Of these, the runs added for the analysis of the shells (methods run: r²SCAN) used 33 vCPU-minutes.", "Of these, the runs added for the analysis of the Fermi level (methods run: r²SCAN) used 23 vCPU-minutes.", "A calculation may also rest on runs that weren't added for it."]}}